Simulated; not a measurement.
{"series": "Adatoms on Co(0001) with a quarter monolayer of I", "what_changes": "the adatom", "about": "These values are gathered from the members' own records, and the series may have further members that aren't given here. A pair of members is compared in the methods that have both. The methods disagree on it if two put it in opposite orders, each by more than any stated margin, and it's otherwise too close to tell if one is within that margin. Signs are counted likewise. A percentage is null where the mean size is within the margin. Agreement between methods doesn't show that they're right.", "quantities": [{"quantity": "barrier for hopping, in the easiest direction, in eV", "methods_and_checks": ["Plane-wave PAW in the DFT code. Sites and paths were searched on a learned potential that was corrected to each member's first method, and were converged in every semilocal one, while any hybrid's values are single points. A barrier for hopping is the highest saddle on the lowest route that was found from the adatom's lowest site to a copy of it, less that site's energy. On flat faces, mostly of metals, r²SCAN+rVV10's barriers have a median error of 26% against 87 measurements, which misses our mark of 20%. No strained, capped, alloyed or partly covered metal was among them."], "members": [{"member": "Co", "RPBE": 0.33, "r²SCAN+rVV10": 0.24}, {"member": "Cu", "note": "Its own record lists a doubt.", "RPBE": 0.362, "r²SCAN+rVV10": 0.466}, {"member": "Ru", "note": "Its own record lists a doubt.", "RPBE": 0.384}], "agreement": {"margin": 0.02, "r²SCAN+rVV10 against RPBE": {"on_each_member's_sign": {"agree": 2, "disagree": 0}, "on_each_pair's_order": {"agree": 1, "disagree": 0}, "mean_difference": 0.007, "mean_absolute_difference_as_percent_of_the_mean_size": 28.0, "mean_absolute_difference_in_changes_between_members_as_percent_of_their_mean_size": 606.3}}}, {"quantity": "adsorption energy, in eV", "methods_and_checks": ["Plane-wave PAW in the DFT code. Sites and paths were searched on a learned potential that was corrected to each member's first method, and were converged in every semilocal one, while any hybrid's values are single points. An adsorption energy is from the clean slab and the free atom, and is negative where the atom binds. Against 26 measured adsorption energies of metal atoms, nearly all on metals, r²SCAN+rVV10's median error is 26% (0.53 eV; always guessing the measured median gives 15%), and it binds too strongly in 21. That misses our mark of 10%."], "members": [{"member": "Co", "RPBE": -3.304, "r²SCAN+rVV10": -3.954}, {"member": "Cu", "note": "Its own record lists a doubt.", "RPBE": -2.474, "r²SCAN+rVV10": -3.501}, {"member": "Mo", "note": "Its own record lists a doubt, and the adatom is only metastable on the surface.", "RPBE": -3.577, "r²SCAN+rVV10": -3.718}, {"member": "Ru", "note": "Its own record lists a doubt.", "RPBE": -4.233, "r²SCAN+rVV10": -5.065}], "agreement": {"margin": 0.02, "r²SCAN+rVV10 against RPBE": {"on_each_member's_sign": {"agree": 4, "disagree": 0}, "on_each_pair's_order": {"agree": 5, "disagree": 1}, "mean_difference": -0.663, "mean_absolute_difference_as_percent_of_the_mean_size": 19.5, "mean_absolute_difference_in_changes_between_members_as_percent_of_their_mean_size": 51.2}}}]}